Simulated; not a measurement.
{"formula": "LaMgAgIn", "space_group": "F-43m", "property": "plasma frequency and Fermi velocity", "method": {"name": "r²SCAN", "program": "The DFT code and BoltzTraP2 26.3.1", "known_error": "In our tests on 28 metals, its plasma frequencies missed the measured ones by 13% in the median and were mostly too high, most of all in the magnets Fe and FeSn, at 1.7 and 2.6 times the measured."}, "notes": ["BoltzTraP2 interpolated the bands from 195 irreducible k-points. The sums over the Fermi surface are at 300 K, without spin–orbit coupling. The plasma frequency is Drude's, unscreened. All electrons are taken to have one mean free path λ, which isn't calculated. Correlations that make electrons heavier are left out."], "structure": {"cell": {"a": 7.365}, "sites": [["La", "4a", 0, 0, 0], ["Mg", "4b", 0.5, 0.5, 0.5], ["Ag", "4c", 0.25, 0.25, 0.25], ["In", "4d", 0.75, 0.75, 0.75]], "relaxed_in": "r²SCAN", "starting_structure": "a calculated one from the Alexandria database"}, "values": {"plasma_frequency_eV": 4.67, "rms_fermi_velocity_1e5_m_per_s": 7.22, "resistivity_times_mean_free_path_1e-16_ohm_m2": 16.5}, "ground_state": {"method": "r²SCAN", "program": "dft", "energy_above_hull_meV_per_atom": 53, "magnetic_order": "none"}, "notes_on_the_results": {"notes": ["On their own k-mesh, these sums have 0.40 states per eV and atom at the Fermi level."]}, "run_times": {"this_property": ["r²SCAN single point with band energies, 5 runs (4 atoms, 432 k-points): from 6 s (bands at 35 k-points) to 20 s (bands at 320 k-points) on 4 vCPUs (AMD EPYC), summing to 67 s.", "BoltzTraP2, band interpolation and Boltzmann transport, 3 runs (4 atoms): from 6 s (2 bands, 35 irreducible k-points) to 7 s (3 bands, 195 irreducible k-points) on 4 vCPUs (AMD EPYC), summing to 20 s.", "Together these used 5.8 vCPU-minutes."]}}